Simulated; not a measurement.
{"formula": "SrCaCr(PO4)2", "space_group": "P-1", "property": "band gap and magnetic moments under pressure", "method": {"name": "r²SCAN+U (U = 1 eV on Cr), from cells of slightly less and more volume with the shape and atoms relaxed, at 0 K", "program": "dft", "known_error": "In our tests of r²SCAN on nine mostly stiff crystals without moments, the gap's dE/d ln V was on average 1.0 eV from the measured one and its dE/dP 7 meV per GPa, though a soft crystal's error per GPa can be many times that, and those tests say nothing of a magnet's slopes."}, "notes": ["The remaining notes are on the crystal's structure and ground state.", "In our tests on oxides, the gap in r²SCAN with a U missed measured ones by 0.5 eV on average, and was about as often too wide as too narrow.", "r²SCAN+U can choose the wrong magnetic order, or give one to a crystal that really has none."], "caution": "Some of these results are doubtful; see the notes after them.", "values": {"gap_slope_with_pressure_meV_per_GPa": null, "gap_slope_with_log_volume_eV": null, "least_direct_gap_slope_with_log_volume_eV": null, "log_moment_slope_with_log_volume": 0.37, "hydrostatic_bulk_modulus_GPa": 73.4}, "structure": {"cell": {"a": 5.87, "b": 6.677, "c": 9.322, "alpha": 107.83, "beta": 105.42, "gamma": 95.33}, "sites": [["Sr", "2i", 0.1939, 0.1989, 0.4257], ["Ca", "2i", 0.4665, 0.5813, 0.8282], ["Cr", "2i", 0.1373, 0.8469, 0.037], ["P", "2i", 0.131, 0.5914, 0.2738], ["P", "2i", 0.3622, 0.0273, 0.7886], ["O", "2i", 0.1086, 0.4063, 0.117], ["O", "2i", 0.0704, 0.4552, 0.658], ["O", "2i", 0.1859, 0.9081, 0.8465], ["O", "2i", 0.1184, 0.8, 0.2374], ["O", "2i", 0.2413, 1.0032, 0.6181], ["O", "2i", 0.381, 0.5931, 0.3827], ["O", "2i", 0.4152, 0.0883, 0.1961], ["O", "2i", 0.4594, 0.2632, 0.8994]], "relaxed_in": "r²SCAN+U (U = 1 eV on Cr)", "starting_structure": "a calculated one from the Materials Project"}, "ground_state": {"method": "r²SCAN+U", "program": "dft", "energy_above_hull_meV_per_atom": 34, "band_gap_eV": 3.2, "magnetic_order": "antiferromagnetic"}, "notes_on_the_results": {"notes": ["With 2% less and more volume (steps of 0.02 in ln V), and the shape and atoms relaxed, in the same magnetic order, the pressure changes by +1.61 and −1.32 GPa, which is a bulk modulus of 73.4 GPa. Each 1% of volume changes a by 0.32%, b by 0.48% and c by 0.26%, and the angles too.", "The r²SCAN+U gap changes by +61 meV when squeezed and by −69 meV when stretched. Those make no single slope. The squeezed side alone gives a dE/d ln V of −3.03 eV and the stretched side −3.44, and neither counts as a result.", "The least direct gap changes by +65 meV when squeezed and by −75 meV when stretched. Those make no single slope. The squeezed side alone gives a dE/d ln V of −3.24 eV and the stretched side −3.73, and neither counts as a result.", "The integral of the spin density's size, which is 0.31 μB per atom, changes by −0.74% when squeezed and by +0.74% when stretched, so d ln m/d ln V is 0.37."]}, "run_times": {"this_property": ["r²SCAN+U relaxation in a fixed cell, 11 runs (26 atoms, 140 k-points, spin-polarised): from 76 s (1 step) to 3.8 min (6 steps) on 16 vCPUs (AMD EPYC), summing to 32 min.", "r²SCAN+U single point with band energies, 3 runs (26 atoms, 140 k-points, spin-polarised): from 96 s (bands at 77 k-points) to 1.9 min (bands at 83 k-points) on 16 vCPUs (AMD EPYC), summing to 5.2 min.", "Together these used 10 vCPU-hours."]}}